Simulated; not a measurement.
{"formula": "La2CuPN", "space_group": "P2_1/m", "property": "plasma frequency and Fermi velocity", "method": {"name": "r²SCAN", "program": "The DFT code and BoltzTraP2 26.3.1", "known_error": "In our tests on 28 metals, its plasma frequencies missed the measured ones by 13% in the median and were mostly too high, most of all in the magnets Fe and FeSn, at 1.7 and 2.6 times the measured."}, "notes": ["BoltzTraP2 interpolated the bands from 750 irreducible k-points. The sums over the Fermi surface are at 300 K, without spin–orbit coupling. The plasma frequency is Drude's, unscreened. All electrons are taken to have one mean free path λ, which isn't calculated. Correlations that make electrons heavier are left out."], "values": {"plasma_frequency_eV": 2.31, "rms_fermi_velocity_1e5_m_per_s": 3.09, "resistivity_times_mean_free_path_1e-16_ohm_m2": 29.9, "lowest_plasma_frequency_eV": 1.58, "highest_plasma_frequency_eV": 2.83, "resistivity_times_mean_free_path_along_best_axis_1e-16_ohm_m2": 21.5, "resistivity_times_mean_free_path_along_worst_axis_1e-16_ohm_m2": 58.2}, "structure": {"cell": {"a": 6.526, "b": 3.907, "c": 8.276, "beta": 108.16}, "sites": [["La", "2e", 0.198, 0.25, 0.3856], ["La", "2e", 0.2167, 0.25, 0.9631], ["Cu", "2e", 0.5238, 0.25, 0.7462], ["P", "2e", 0.6781, 0.25, 0.3003], ["N", "2e", 0.8383, 0.25, 0.828]], "relaxed_in": "r²SCAN", "starting_structure": "a calculated one from the Alexandria database"}, "ground_state": {"method": "r²SCAN", "program": "dft", "energy_above_hull_meV_per_atom": 97, "magnetic_order": "none"}, "notes_on_the_results": {"notes": ["The plasma frequency is 2.83 eV along b, 2.34 at 17° from the normal to the ab plane and 1.58 at 17° from a, with a root mean square of 2.31. On their own k-mesh, these sums have 0.43 states per eV and atom at the Fermi level.", "The resistivity times λ is 21.5 × 10⁻¹⁶ Ω m² along b, 27.2 at 11° from the normal to the ab plane and 58.2 at 11° from a, with a harmonic mean of 29.9."]}, "run_times": {"this_property": ["r²SCAN single point with band energies, 5 runs (10 atoms, 200 k-points): from 12 s (bands at 109 k-points) to 25 s (bands at 750 k-points) on 16 vCPUs (AMD EPYC), summing to 85 s.", "BoltzTraP2, band interpolation and Boltzmann transport, 3 runs (10 atoms, 3 bands): from 2 s (109 irreducible k-points) to 4 s (750 irreducible k-points) on 4 vCPUs (AMD EPYC), summing to 9 s.", "Together these used 23 vCPU-minutes."]}}